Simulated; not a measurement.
{"formula": "Ca3Cu4Al2", "space_group": "C2/m", "property": "Bader charges", "method": {"name": "r²SCAN, with Bader's analysis of the density", "program": "our DFT code", "known_error": "In our tests on over 100 crystals, our DFT code's and VASP's mean charges of an element differed by 0.01 e in the median, and by about 0.3 e at most, in perchlorates, where our DFT code's match a calculation with all the electrons."}, "notes": ["Sites are numbered by element in the order of the structure's list, and are given only where an element's atoms differ by 0.05 e or more.", "A Bader charge is not an oxidation state: in a salt it's usually smaller, and in an alloy it also counts how the atoms share the space.", "Our own script averages the atoms' charges, and gives any maximum of the density on a bond between two like atoms of a non-metal or metalloid to those atoms.", "Electrons between the atoms, as in an electride, count as an atom's unless the density has a maximum there."], "values": {"mean_charges_e": {"Ca": 1.35, "Cu": -1.3, "Al": 0.58}, "charges_of_unlike_sites_e": {"Ca1": 1.39, "Ca2": 1.32, "Cu1": -1.27, "Cu2": -1.33}, "mean_basin_volumes_Å3": {"Ca": 15.3, "Cu": 24.5, "Al": 19.1}}, "structure": {"cell": {"a": 10.531, "b": 4.254, "c": 8.285, "beta": 101.15}, "sites": [["Ca", "2a", 0, 0, 0], ["Ca", "4i", 0.3753, 0, 0.6173], ["Cu", "4i", 0.0852, 0, 0.6382], ["Cu", "4i", 0.2529, 0, 0.9168], ["Al", "4i", 0.3233, 0, 0.2173]], "relaxed_in": "r²SCAN", "starting_structure": "a calculated one from the Alexandria database"}, "ground_state": {"method": "r²SCAN", "program": "our DFT code", "energy_above_hull_meV_per_atom": 0, "magnetic_order": "none"}, "run_times": {"this_property": ["Our DFT code, r²SCAN single point with Bader charges (9 atoms, 480 k-points): 14 s on 16 vCPUs (AMD EPYC)."]}}